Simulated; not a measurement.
{"formula": "Sr6Al7O16F", "space_group": "I-42d", "property": "point defect", "of": {"defect": "interstitial F"}, "method": {"name": "r²SCAN supercell at one k-point, searched from several starting structures in PBEsol, corrected for its size, and set against HSE06's band edges", "program": "VASP 6.6.1, with our DFT code for the band edges and the permittivity, and pydefect 0.10.1 for the correction", "known_error": "This sort of defect wasn't checked systematically, but donors' levels deeper than 0.1 eV were 0.4 eV from measured ones on average, and anion vacancies' 0.6 eV, and localised holes were up to 0.8 eV too deep; formation energies were 0.5 eV off for Schottky and Frenkel pairs, nearly all in halides, and a like calculation of neutral oxygen vacancies was 0.8 eV off."}, "notes": ["Charges from +1 to −1 were calculated, in a supercell of 60 atoms whose images lie 10.7 Å apart. There, at one mean-value k-point, away from Γ, VASP relaxed eight defect structures with PBEsol, and then, with r²SCAN, the best at each charge that the defect held. A relaxation stops, often at its first step in the second functional, once it is predicted to gain under 4 meV more in the first or 8 meV in the second, and that gain is counted. One that runs out of steps may have up to 50 meV left. The size correction (after Kumagai and Oba) uses a static permittivity of 9.0 to 9.4 by axis.", "Only its likeliest places were calculated, so a lower one may have been missed. Only the nearest neighbours are listed, so longer bonds may be left out. HSE06 often makes so wide a gap too narrow, by a few tenths of an eV or, in the widest, by over 2 eV, so levels may lie further from one edge or both than is given, and one just inside the true gap may be missed. The edges' error also passes into the formation energies of charged states, and of those with a shallow or localised carrier.", "The remaining notes are on the crystal's structure and ground state.", "The gap in r²SCAN is typically 20 to 30% too narrow, by our tests."], "caution": "Some of these results are doubtful; see the notes after them.", "structure": {"cell": {"a": 12.376, "c": 12.187}, "sites": [["Sr", "8c", 0, 0, 0.2993], ["Sr", "8d", 0.1057, 0.25, 0.125], ["Sr", "8d", 0.6403, 0.25, 0.125], ["Al", "4a", 0, 0, 0], ["Al", "8d", 0.3731, 0.25, 0.125], ["Al", "16e", 0.0163, 0.7301, 0.392], ["O", "16e", 0.0378, 0.2021, 0.7262], ["O", "16e", 0.048, 0.6021, 0.3373], ["O", "16e", 0.0669, 0.1907, 0.3119], ["O", "16e", 0.1474, 0.7153, 0.8309], ["F", "4b", 0, 0, 0.5]], "relaxed_in": "r²SCAN", "starting_structure": "a guess, made by putting other elements into another crystal's structure, and relaxing or resizing it with learned potentials"}, "values": {"host_band_gap_eV": 5.26, "stable_charges": [0, -1], "further_charges_may_be_stable": true, "transition_levels": [{"charges": "0/-1", "above_valence_band_eV": 1.73, "below_conduction_band_eV": 3.53, "kind": "hole localised at the defect"}], "formation_energy_with_fermi_level_at_valence_band_top_eV": {"0": 1.48, "-1": 3.21}, "formation_energy_with_fermi_level_in_mid_gap_eV": 0.58, "growth_for_these_energies": {"favours_the_defect": "most", "chemical_potentials_from_elements_at_0_K_eV": {"F": -3.92}, "in_equilibrium_with": ["O₂ gas at 1000 K and 1 bar", "solid Sr₃Al₄O₉ (structure by analogy)", "solid Sr₂Al₃O₆F (structure by analogy)", "solid Sr₃AlO₄F from the Materials Project"]}, "opposite_growth": {"chemical_potentials_from_elements_at_0_K_eV": {"F": -6.03}, "in_equilibrium_with": ["solid Sr₃Al₄O₉ (structure by analogy)", "solid Sr₂Al₃O₆F (structure by analogy)", "solid Sr₃AlO₄F from the Materials Project", "solid Sr₆Al₇O₁₆ (structure by analogy)"], "adds_to_formation_energy_eV": 2.11}, "unpaired_electrons": {"0": 1, "-1": 0}, "capture_of_a_carrier": {"charge_before": 0, "captures": "electron", "zero_phonon_line_eV": 3.53, "relaxation_energy_eV": 2.26, "mean_phonon_energy_meV": 47, "huang_rhys_factor": 47.9, "classical_barrier_to_nonradiative_capture_eV": 0.18, "emission_peak_if_radiative_eV": 1.27, "emission_width_at_300_K_eV": 0.91}}, "ground_state": {"method": "r²SCAN", "program": "our DFT code", "energy_above_hull_meV_per_atom": 1, "magnetic_order": "none"}, "notes_on_the_results": {"notes": ["Aligned by the mean electrostatic potential, HSE06's valence-band top lies 0.79 eV below r²SCAN's, and its conduction-band bottom 0.30 eV above r²SCAN's, whose gap is 4.17 eV with the supercell's settings. Unless it is said below, a deep level stays put while those edges move, so its depth changes by that edge's shift.", "At the level (0/−1) the hole is localised on a single O (one with 1 Al and 3 Sr neighbours). Its energy is taken from the orbital that it empties, in the distorted cell with that orbital filled, since r²SCAN would spread it out, and moves with the valence-band top from r²SCAN to HSE06. It isn't known whether the defect can turn positive, since no starting structure put a second hole into the first one's distortion.", "At a charge of −1, it has 2 Sr at 2.47 Å. At a charge of 0 the defect has the localised hole. 70% of its orbital is on one O, with 22% on one F nearby. The O's bond to Al, of 1.72 Å, lengthens by 0.05 Å, and its 3 bonds to Sr, of 2.44 to 2.48 Å, lengthen by between 0.00 and 0.16 Å. Farther out, one F at 3.35 Å moves most, by 1.35 Å inwards.", "From its element at 0 K, whatever else that would form, it costs 3.92 eV less.", "At a charge of 0 the defect can capture an electron from the conduction-band bottom, which frees 3.53 eV. The atoms then move, by 8.2 amu^½ Å in mass-weighted distance, and give 2.26 eV to phonons, so the emission peaks at 1.27 eV. Of that relaxation, 0.58 eV is the correction for the cell's size, mostly for the ions' polarisation beyond it. The motion and its forces are only those within the cell. By the forces that set off that motion, the phonons' mean energy is 47 meV, and so the Huang–Rhys factor is 48. That makes the band 0.77 eV wide at half its height in the cold, and 0.91 eV at 300 K. The two states' parabolas cross 0.18 eV up, which is the classical barrier to capture without light. Any error in HSE06's gap passes into these energies. Stiff modes rule the phonons' mean energy, so the Huang–Rhys factor is a lower bound. In our tests in GaN, this method's emission peaks were 0.15 to 0.9 eV too low.", "By this method a hole also traps itself in the perfect crystal, by 1.22 eV, so no more than the rest of its depth binds it to the defect.", "F₂ and O₂ are taken as no richer than at 1000 K and 1 bar, and all else is at 0 K. With the Fermi level less than 2.05 eV below the conduction-band bottom its energy is below zero, so it would form until it had pushed the Fermi level back."]}, "run_times": {"this_property": ["Our DFT code, r²SCAN single point (60 atoms, 16 k-points): 46 s on 4 vCPUs (Intel Xeon).", "Our DFT code, HSE06 single point (60 atoms, 2×2×2 k-mesh): 3.4 min on 32 vCPUs (Intel Xeon).", "Our DFT code, r²SCAN single point with band energies (60 atoms, 3×3×3 k-mesh, bands at 4 k-points): 20 s on 16 vCPUs (Intel Xeon).", "Our DFT code, r²SCAN DFPT Γ-point phonons, permittivity and Born charges with their ground state (60 atoms, 16 k-points, further k-points of its own for the field's response): 4.0 min on 16 vCPUs (Intel Xeon).", "pydefect, finite-size charge corrections, 15 runs: 2 to 4 s each on 4 vCPUs (AMD EPYC), summing to 45 s.", "Its runs, timed or not, include those on the perfect crystal, and any on an element, but not those behind its hull of competing phases."]}}